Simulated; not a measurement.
{"formula": "Sb2Se3", "space_group": "Pnma", "property": "refractive index and optical absorption", "method": {"name": "r²SCAN+rVV10 by independent particles, moved to HSE06's gap, without excitons, local fields, phonons or spin–orbit coupling", "program": "dft", "known_error": "In our tests on 54 crystals with direct gaps over 1.2 eV, it missed the refractive index measured below the gap by 3% on average, while Abbe numbers were about a quarter too high, and absorption near the edge was often only half the measured."}, "notes": ["Local fields would lower the index and the absorption most for light polarised perpendicular to its chains. If p, d or f levels of Sb form a band edge, spin–orbit coupling mixes them, which can brighten a weak or forbidden transition, though not one that parity forbids, and can shrink the spread between polarisations.", "The remaining notes are on the crystal's structure and ground state.", "A crystal with this formula and space group has been made, but this one began from another, predicted structure, and needn't have the same arrangement of atoms.", "Without spin–orbit coupling, a narrow gap in r²SCAN+rVV10 of a compound of Sb, Te, Hg or Tl can be too wide as well as too narrow."], "caution": "Some of these results are doubtful; see the notes after them.", "values": {"refractive_index_at_long_wavelengths": 3.21, "electronic_permittivity": 10.3, "refractive_index_at_589_nm": 3.8, "refractive_index_at_589_nm_by_polarisation": {"along a": 3.78, "along b": 3.92, "along c": 3.7}, "birefringence_at_long_wavelengths": 0.088, "birefringence_at_589_nm": 0.213, "abbe_number": null, "onset_of_direct_absorption_at_1_per_μm_eV": 1.29, "onset_above_band_gap_eV": 0.41, "onset_of_direct_absorption_at_10_per_μm_eV": 2.23, "direct_absorption_at_589_nm_per_μm": 7.4, "efficiency_of_an_ideal_solar_cell_0.5_μm_thick_by_direct_absorption_percent": 21.5}, "measured": ["Measured: electronic permittivity 15.1 (Sb2S3 type, single crystal, along c, 90 K, infrared reflectivity).", "Measured: electronic permittivity 14.5 (Sb2S3 type, single crystal, in the basal plane, 90 K, infrared reflectivity).", "Measured: electronic permittivity 13.7 (along a, 300 K, infrared reflectance).", "Measured: refractive index 5.132 (at 633 nm, crystalline state, ellipsometry).", "Measured: refractive index 4.05 (at 1550 nm, crystalline state, ellipsometry).", "Measured: refractive index 4.939 (at 800 nm, crystalline state, ellipsometry)."], "structure": {"cell": {"a": 12.557, "b": 3.818, "c": 12.446}, "sites": [["Sb", "4c", 0.034, 0.25, 0.2383], ["Sb", "4c", 0.2453, 0.25, 0.442], ["Se", "4c", -0.015, 0.25, 0.6163], ["Se", "4c", 0.1109, 0.25, 0.961], ["Se", "4c", 0.2404, 0.25, 0.2336]], "relaxed_in": "r²SCAN+rVV10", "starting_structure": "a calculated one from the Materials Project"}, "ground_state": {"method": "r²SCAN+rVV10", "program": "dft", "energy_above_hull_meV_per_atom": 67, "magnetic_order": "none"}, "notes_on_the_results": {"notes": ["Every transition is moved up by 0.28 eV, which makes the least direct gap 0.89 eV, as in HSE06. That is also its band gap.", "The transition across r²SCAN+rVV10's least direct gap, at Γ, is weak: its Kane energy 2|p|²/m is 0.31 eV, as a mean over polarisations (0.92 along a, 0.00 along b and 0.00 along c). The first transition at that point whose mean Kane energy is 1 eV or more lies 0.18 eV higher.", "Direct absorption that is under 1 per μm, but can still matter in a thick piece, begins at the least direct gap of 0.89 eV.", "Some polarisation reaches 1 per μm at 1.11 eV, and at 1.49 eV all of them do, a spread of 0.38 eV. By axis, it is first reached at 1.48 eV along a, 1.49 eV along b and 1.11 eV along c.", "Up to 8 eV, the mean ε₂, smoothed by 0.1 eV, has a peak of 16 at 4.2 eV.", "Light of 589 nm lies above the direct gap, so the index there is the real part of a complex one, which we haven't tested and which can change fast with the wavelength. The mean index rises by 0.4327 from 656 to 486 nm, for an Abbe number of 6.5, which doesn't count, since the crystal absorbs at or near those wavelengths.", "Sunlight (AM1.5G) offers 52.1 mA/cm² above the band gap of 0.89 eV, of which a film 500 nm thick on a mirror, with no reflection at its front, absorbs 39.3. With only the radiative loss of a perfect absorber with that gap, a film's efficiency would be 21.5%.", "Spin–orbit coupling, which is left out, narrows the least direct gap by 0.07 eV, and may move the onsets by as much.", "The onsets share the error of HSE06's gap. In our tests on 27 semiconductors to which it gave under 1 eV, HSE06 missed the measured gap by 0.2 eV on average.", "The remaining notes are on the crystal's structure and ground state.", "The crystal's relaxation moved far from the starting structure.", "The crystal lies 67 meV per atom above another structure of this formula, a measured one (COD 1537807) in space group Pnma too but with its atoms arranged differently."]}, "run_times": {"this_property": ["HSE06 single point with band energies (20 atoms, 32 k-points, bands at 1 k-point): 38 s on 32 vCPUs (AMD EPYC).", "r²SCAN+rVV10 single point with independent-particle optics (20 atoms, 81 k-points, 261 bands, k·p interpolation between the k-points): 57 s on 16 vCPUs (AMD EPYC).", "r²SCAN+rVV10 single point with independent-particle optics (20 atoms, 81 k-points, 1 k-point for the optics, 32 empty bands): 20 s on 16 vCPUs (AMD EPYC).", "Together these used 41 vCPU-minutes."]}}